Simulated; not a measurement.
{"formula": "Y2NpO6", "space_group": "Immm", "property": "relaxed structure and formation energy", "method": {"name": "r²SCAN+U (U = 1 eV on Np)", "program": "dft", "known_error": "On 18 oxides and halides of Np and Pu in our tests, each left out of the fit of its elements' energies, it missed measured formation enthalpies by 0.04 eV per atom on average, but, partly against estimated enthalpies, it put some halides 0.05 to 0.27 too low."}, "notes": ["A learned potential took the relaxation's first steps, and DFT finished it. No distortion of lower symmetry was looked for, except any that an order of spins or orbitals brings, so the crystal may be unstable against one.", "The values with spin–orbit coupling rest on a further run, with no atom moved and the spins started along c. All the others leave it out.", "The hull is built from a list of measured and predicted phases of these elements, in the same method. Most of those were relaxed by a learned potential and then loosely by DFT, which in a few left the potential's cell as it was.", "The energies of the metals with a U, and of O₂, F₂ and Cl₂, each have a shift that is fitted to measured formation enthalpies.", "A label such as O1 counts that element's sites, in the structure's order.", "The formation energy is relative to hcp Y (ferromagnetic in r²SCAN, unlike the real metal; the moments lower that metal by about 40 meV per Y atom), Np's fitted energy and O₂'s fitted energy.", "The moments on neptunium are the spins alone, without the orbital moment, which opposes the spin and is usually as large or larger. The real moments on neptunium, and their order, may be quite different, or they may vanish.", "Neptunium has no stable isotope, so this crystal is radioactive.", "Its gap is called direct or indirect in the zone of the magnetic cell, which is twice as large as the crystal's primitive cell and folds its bands.", "The formation energy isn't corrected for spin–orbit coupling.", "In our tests on NpO₂ and PuO₂, the gap in r²SCAN+U was 0.9 to 1.4 eV too narrow (against the measured gaps in McCleskey et al., J. Appl. Phys. 113, 013515, 2013).", "With spin–orbit coupling a gap in r²SCAN+U is usually too narrow, so it needn't be nearer the real one than the gap without.", "r²SCAN+U can choose the wrong magnetic order, or give one to a crystal that really has none."], "caution": "Some of these results are doubtful; see the notes after them.", "values": {"formation_energy_eV_per_atom": -3.541, "energy_above_hull_meV_per_atom": 8, "band_gap_eV": 1.13, "gap_is_direct": false, "least_direct_gap_eV": 1.25, "density_g_per_cm3": 7.55, "volume_Å3_per_atom": 12.49, "magnetic_order": "antiferromagnetic", "kind_of_order_is_decided_in_this_method": false, "net_moment_μB_per_formula_unit": 0.0, "band_gap_with_spin_orbit_eV": 0.9, "dimensions_of_bonding": 3, "is_polar": false, "nearest_neighbours_Å": {"Np–O": 2.13, "Y–O": 2.28}, "neighbours": {"Y": "8 O (2 at 2.28, 2 at 2.35 and 4 at 2.38 Å) [YO₈ cube]", "Np": "8 O (4 at 2.13 and 4 at 2.30 Å) [NpO₈ cube]", "O1": "2 Y at 2.28 Å and 2 Np at 2.30 Å", "O2": "1 Np at 2.13 Å and 3 Y (1 at 2.35 and 2 at 2.38 Å)"}, "shortest_distances_of_other_pairs_Å": {"Y–Y": 3.57, "Y–Np": 3.67, "Np–Np": 3.89}, "lowest_mixture_of_other_formulas": [{"formula": "YNpO4", "space_group": "R-3m", "share_of_atoms": 0.533, "formation_energy_eV_per_atom": -3.625, "structure_is_from": "Alexandria"}, {"formula": "Y6NpO12", "space_group": "R-3", "share_of_atoms": 0.422, "formation_energy_eV_per_atom": -3.826, "structure_is_by_analogy": true}, {"formula": "O2", "share_of_atoms": 0.044}], "energy_above_that_mixture_meV_per_atom": 8}, "structure": {"cell": {"a": 3.885, "b": 5.302, "c": 10.911}, "sites": [["Y", "4i", 0, 0, 0.3364], ["Np", "2a", 0, 0, 0], ["O", "4h", 0, 0.2685, 0.5], ["O", "8l", 0, 0.2418, 0.1555]], "relaxed_in": "r²SCAN+U (U = 1 eV on Np)", "before_relaxation": {"source": "a calculated one, made by putting other elements into a structure from the Materials Project or the Crystallography Open Database and relaxing it with the learned potential PET-OMat", "space_group": "Immm", "cell": {"a": 3.859, "b": 5.334, "c": 11.033}, "sites": [["Y", "4i", 0, 0, 0.335], ["Np", "2a", 0, 0, 0], ["O", "4h", 0, 0.2674, 0.5], ["O", "8l", 0, 0.2417, 0.1557]]}}, "notes_on_the_results": {"notes": ["Through its 8 O, Y shares edges with 7 Y and 5 Np. Through its 8 O, Np shares edges with 10 Y and 2 Np.", "Another structure of this formula, one from Alexandria in space group P4_2/mnm, lies 1 meV per atom below the crystal, which counts as a tie, and its volume is about 17% larger.", "The magnetic order is undecided, since the lowest states are too close to rank with confidence.", "The gap depends on the order: in r²SCAN+U and on the same k-points, another state, with a net moment of 1.0 μB per formula unit, has a gap that is 0.10 eV narrower.", "Occupations of the f shells' natural orbitals, out of 1 for each spin, with U = 1 eV on Np: Np, majority 0.98, 0.38, 0.36, 0.31, 0.16, 0.14, 0.12 and minority 0.29, 0.23, 0.18, 0.17, 0.11, 0.10, 0.05. These 5f orbitals are found without spin–orbit coupling, which would mix them, so the real states are combinations of them.", "The electrons with a U may settle in several states, and this is the lowest that a search found in this cell."]}, "run_times": {"relaxation_and_ground_state": ["r²SCAN+U single point, 15 runs: from 5 s (9 atoms, 96 k-points, light settings) to 63 s (18 atoms, 64 k-points, spin-polarised, light settings) on 4 vCPUs (Intel Xeon), summing to 6.6 min.", "r²SCAN+U single point, 6 runs (spin-polarised): from 15 s (9 atoms, 96 k-points) to 80 s (36 atoms, 48 k-points, light settings) on 16 vCPUs, summing to 4.3 min.", "r²SCAN+U search for the lowest filling of the orbitals, 2 runs (spin-polarised, light settings): 19 s (18 atoms, 16 k-points) and 22 s (9 atoms, 32 k-points) on 4 vCPUs (Intel Xeon).", "r²SCAN+U relaxation (9 atoms, 96 k-points, spin-polarised, 7 steps): 98 s on 4 vCPUs (Intel Xeon).", "r²SCAN+U single point with band energies, 2 runs (18 atoms, 240 k-points, spin-polarised): 18 s (bands at 52 k-points) and 20 s (bands at 104 k-points) on 16 vCPUs (AMD EPYC).", "r²SCAN+U single point with band energies (18 atoms, 25 k-points, bands at 13 k-points, spin-polarised): 35 s on 4 vCPUs (Intel Xeon).", "r²SCAN+U+SOC single point with band energies, 2 runs (18 atoms, 25 k-points): 65 s (bands at 13 k-points) and 7.6 min (with a search for the band edges over many further k-points) on 16 vCPUs.", "Together these used 4.3 vCPU-hours."]}}